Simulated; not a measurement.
{"formula": "LaFeRuP2", "space_group": "I-4m2", "property": "magnetic ground state among collinear orders", "method": {"name": "r²SCAN", "program": "dft", "known_error": "On metals of V to Ni other than oxides and halides in our tests, it told rightly whether a magnet has a net moment or is an antiferromagnet in 82 of 96, made strong magnets' net moments 14% too large on average, and gave moments to 13 of 22 that have no magnetic order. Its competing phases and elements may have used any of our builds. Put on one zero, their energies agreed within 0.13 meV per atom in nine of ten, but about one magnetic run in fifty ended in another state."}, "notes": ["The moments are spins alone, and a site's is that within a sphere whose radius is about 0.4 of its atom's shortest bond.", "r²SCAN puts the magnetic metals Cr, Fe and Co too low in energy beside many of their compounds, so one that has been made can seem unstable, most of all where that element is among its competing phases.", "Plain r²SCAN's moments in the antiferromagnetic metals that we tested were about right where the measured ones are large, but 1 to 2 μB too high where those are about 2 μB or less. Plain r²SCAN also gives moments, small or large, to many metals that have no magnetic order."], "structure": {"cell": {"a": 3.911, "c": 11.102}, "sites": [["La", "2a", 0, 0, 0], ["Fe", "2c", 0, 0.5, 0.25], ["Ru", "2d", 0, 0.5, 0.75], ["P", "4e", 0, 0, 0.3528]], "relaxed_in": "r²SCAN", "starting_structure": "a calculated one from the Alexandria database"}, "values": {"magnetic_order": "antiferromagnetic", "kind_of_order_is_decided_in_this_method": true, "net_moment_μB_per_formula_unit": 0.0, "site_moments_μB": {"Fe": [0.93, -0.93]}}, "ground_state": {"method": "r²SCAN", "program": "dft", "energy_above_hull_meV_per_atom": 59}, "notes_on_the_results": {"notes": ["Spins are opposed in half of the Fe–Fe pairs at 3.91 Å and in all at 5.53 Å. The spins form alternating (101) layers, 3.7 Å apart.", "This is the lowest state found from seven collinear starts. With the two compared states relaxed and with the full k-points, this state lies 4.4 meV per Fe below the state without moments."]}}